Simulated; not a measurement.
{"material": "amorphous Zr₅₇Ti₂₂Y₂₁ oxide", "family": "amorphous high-κ oxides", "design": {"base": "Zr", "second": "Y", "second_percent": 21, "third": "Ti", "third_percent": 22, "fourth": null, "fourth_percent": 0, "nitrogen": 0}, "nominal_atomic_percent": {"O": 65.46, "Ti": 7.6, "Y": 7.25, "Zr": 19.69}, "method": "One cell of this glass, which learned potentials quenched from the melt and DFT then relaxed. One cell's values scatter about the glass's. Springs kept the hot anions from pairing. So fast a quench leaves more disorder than a real glass has, and the composition may really crystallise or unmix. VASP then calculated the cells in r²SCAN+rVV10 at one k-point, without spin. A cell counts as relaxed if no force is over 0.15 eV/Å. A learned potential proposes how the ions follow a strain or a field, and directions in which it slides are pinned. That can leave one cell's modulus a fifth too high. The moduli are Voigt's averages, an upper bound. Neighbours are counted within 1.32 times the cation's usual distance to its three nearest anions, and their means are over the cations. The mean bond length averages each kind of bond's median. The formation energy is from the elements' crystals and molecules, whose runs had their own cutoff and k-meshes, with no correction. The electrons' responses are plain r²SCAN's. The spectrum is of independent electrons on a finer mesh, with the empty bands raised by HSE06's shift. Tauc's line is fitted where α is 30,000 to 200,000 per cm, and no gap is given where it ends well below the cells' lowest transitions. The index is at 633 nm, from ε∞ in a finite field, with that spectrum's dispersion.", "check_against_measurements": {"summary": "Against measurements on dense films and bulk glasses of oxides and oxynitrides, this method's mean error, and its root-mean-square error in a change, were: density 1% low and 5% (45 cases); Young's modulus 18% low and 21% (29 cases); index 1% high and 3% (34 cases); dielectric constant κ 3% low and 37% (76 cases); Tauc gap 13% low and 23% (31 cases, and 1 with no value). Over amorphous materials of all sorts, they were 1% high and 2% for 50 bond lengths, and 1% high and 13% for 53 coordination numbers. No formation energy or thermal conductivity was compared.", "properties": {"density": {"bar": "met", "least_change_taken_as_resolved": "12%"}, "Young's modulus": {"bar": "missed, with an error in a change of 21% (23% among films), against a bar of 11% and 64% for predicting no change", "least_change_taken_as_resolved": "26%"}, "refractive index": {"bar": "missed, with an error in a change of 4.1% among films, against a bar of 3.5% and 19% for predicting no change", "least_change_taken_as_resolved": "7%"}, "dielectric constant κ": {"bar": "missed, with an error in a change of 37% (45% among films), against a bar of 15% and 90% for predicting no change", "least_change_taken_as_resolved": "57%"}, "Tauc gap": {"bar": "missed, with an error in a change of 23%, against a bar of 9% and 39% for predicting no change", "least_change_taken_as_resolved": "26%"}, "mean bond length": {"bar": "missed, with an error in a change of 2.7% among films, against a bar of 2% and 22% for predicting no change", "least_change_taken_as_resolved": "4%"}, "mean coordination number": {"bar": "missed, with an error in a change of 13% (15% among films), against a bar of 10% and 69% for predicting no change", "least_change_taken_as_resolved": "17%"}}}, "known_limit": "In the comparison with measurements, five of nine films with much La or Zr had a calculated κ of 1.6 to 1.8 times the measured one, though two of LaLuO₃ had a third too little. So a rise in κ that comes from adding either may not be real.", "atoms_in_the_cell": {"O": 68, "Ti": 8, "Y": 8, "Zr": 20}, "density_g_per_cm3": 4.897, "youngs_modulus_gpa": 114.593, "mean_coordination": 6.139, "mean_bond_length_angstrom": 2.127, "formation_energy_ev_per_atom": -3.604, "static_dielectric_constant": 19.757, "refractive_index": 2.141, "tauc_gap_ev": 4.362, "bulk_modulus_gpa": 107.617, "shear_modulus_gpa": 43.324, "electronic_dielectric_constant": 4.411, "hse06_gap_between_levels_at_gamma_ev": 4.531, "failures": [], "structure_from_the_learned_potential": {"cubic_cell_side_angstrom": 11.077, "positions_angstrom": {"O": [[0.398, 1.738, 3.421], [0.133, 10.244, 2.207], [3.318, 8.279, 1.757], [0.045, 10.956, 9.131], [3.112, 7.152, 4.468], [4.873, 3.273, 3.942], [3.542, 4.772, 5.479], [9.262, 6.658, 7.195], [0.987, 6.079, 6.112], [6.398, 5.983, 8.705], [2.044, 6.097, 10.733], [10.849, 3.699, 6.042], [7.852, 1.279, 7.149], [5.538, 1.09, 10.013], [5.441, 2.024, 1.635], [3.312, 1.459, 4.845], [9.981, 8.285, 0.013], [2.397, 8.132, 7.561], [10.26, 1.919, 7.988], [8.286, 1.581, 9.697], [2.169, 9.736, 4.592], [5.686, 7.125, 3.77], [0.065, 7.108, 9.022], [0.512, 7.232, 1.754], [2.41, 2.768, 6.919], [10.894, 1.815, 0.865], [11.001, 4.402, 0.725], [9.074, 5.884, 10.232], [1.543, 9.068, 10.73], [1.287, 2.41, 9.618], [9.205, 0.222, 3.744], [7.081, 7.731, 10.274], [7.785, 7.125, 5.136], [9.392, 5.644, 3.62], [8.35, 2.232, 2.039], [6.508, 3.679, 9.953], [0.241, 4.614, 9.152], [8.361, 2.591, 4.961], [4.72, 9.552, 4.731], [8.767, 4.133, 7.535], [5.76, 3.775, 7.368], [10.575, 8.348, 4.732], [6.227, 1.133, 4.028], [5.113, 6.819, 6.689], [2.594, 3.618, 0.445], [5.174, 9.349, 7.357], [3.403, 5.391, 8.309], [6.056, 10.166, 0.827], [3.985, 3.126, 9.414], [0.707, 1.026, 5.968], [4.828, 5.642, 10.747], [3.157, 0.34, 11.03], [3.958, 10.64, 2.596], [6.713, 4.806, 4.671], [2.278, 10.676, 7.99], [4.321, 8.229, 10.354], [2.915, 1.996, 2.204], [8.332, 9.8, 9.604], [7.783, 7.123, 1.847], [6.809, 4.756, 2.208], [7.419, 8.158, 7.576], [1.242, 4.247, 3.531], [3.681, 5.675, 2.038], [9.484, 10.646, 6.237], [5.038, 1.285, 7.069], [8.861, 10.935, 1.042], [7.462, 9.598, 5.161], [10.129, 9.021, 7.886]], "Ti": [[3.531, 6.69, 0.542], [4.278, 1.307, 3.162], [0.347, 8.937, 1.027], [9.308, 2.753, 6.587], [7.697, 6.161, 3.417], [3.394, 8.917, 3.643], [9.765, 0.962, 2.106], [5.149, 4.676, 9.082]], "Y": [[0.33, 6.354, 3.85], [0.132, 10.578, 4.473], [7.878, 9.001, 0.789], [7.1, 5.644, 0.163], [3.731, 10.652, 6.402], [7.224, 5.554, 6.703], [7.109, 1.076, 0.476], [10.191, 2.853, 10.141]], "Zr": [[9.119, 8.544, 6.028], [1.132, 3.085, 1.843], [2.979, 6.539, 6.556], [1.295, 2.708, 5.004], [10.982, 6.225, 10.957], [1.047, 9.069, 8.765], [8.919, 7.785, 9.105], [5.625, 7.953, 8.72], [6.931, 3.086, 3.414], [2.239, 4.239, 9.643], [7.805, 0.483, 5.138], [9.256, 11.038, 8.368], [4.303, 2.922, 6.054], [1.213, 1.274, 7.991], [3.971, 2.077, 0.162], [10.742, 5.413, 7.421], [6.004, 8.264, 5.523], [4.558, 5.469, 3.788], [4.105, 9.834, 0.601], [6.418, 2.031, 8.544]]}}, "structure_relaxed_by_dft": {"cubic_cell_side_angstrom": 11.075, "positions_angstrom": {"O": [[0.393, 1.747, 3.422], [0.138, 10.22, 2.221], [3.306, 8.284, 1.751], [0.05, 10.953, 9.137], [3.091, 7.143, 4.459], [4.867, 3.273, 3.938], [3.542, 4.763, 5.478], [9.254, 6.661, 7.186], [0.993, 6.062, 6.125], [6.407, 5.967, 8.704], [2.036, 6.104, 10.709], [10.864, 3.685, 6.048], [7.857, 1.278, 7.146], [5.539, 1.097, 10.022], [5.455, 2.041, 1.643], [3.323, 1.452, 4.842], [9.988, 8.285, 0.012], [2.387, 8.12, 7.573], [10.265, 1.919, 7.992], [8.285, 1.586, 9.697], [2.166, 9.731, 4.594], [5.668, 7.121, 3.773], [0.048, 7.099, 9.012], [0.514, 7.206, 1.749], [2.429, 2.759, 6.926], [10.911, 1.803, 0.864], [10.993, 4.388, 0.723], [9.066, 5.872, 10.221], [1.56, 9.057, 10.741], [1.3, 2.411, 9.621], [9.205, 0.248, 3.75], [7.073, 7.727, 10.271], [7.775, 7.125, 5.137], [9.389, 5.647, 3.625], [8.357, 2.255, 2.031], [6.497, 3.672, 9.979], [0.245, 4.613, 9.164], [8.34, 2.606, 4.969], [4.709, 9.543, 4.726], [8.788, 4.139, 7.532], [5.77, 3.77, 7.368], [10.556, 8.339, 4.732], [6.216, 1.123, 4.024], [5.114, 6.81, 6.696], [2.601, 3.637, 0.438], [5.157, 9.335, 7.353], [3.406, 5.386, 8.293], [6.049, 10.167, 0.819], [3.997, 3.124, 9.404], [0.729, 1.016, 5.969], [4.807, 5.652, 10.715], [3.149, 0.359, 11.022], [3.946, 10.639, 2.588], [6.689, 4.816, 4.654], [2.283, 10.663, 8.003], [4.313, 8.232, 10.352], [2.927, 1.997, 2.194], [8.324, 9.804, 9.612], [7.781, 7.129, 1.847], [6.799, 4.767, 2.194], [7.409, 8.163, 7.577], [1.256, 4.247, 3.534], [3.681, 5.689, 2.015], [9.488, 10.652, 6.229], [5.055, 1.275, 7.067], [8.858, 10.94, 1.065], [7.454, 9.601, 5.173], [10.121, 9.028, 7.887]], "Ti": [[3.517, 6.708, 0.525], [4.289, 1.301, 3.168], [0.354, 8.92, 1.038], [9.318, 2.756, 6.576], [7.69, 6.163, 3.411], [3.389, 8.908, 3.636], [9.766, 0.987, 2.115], [5.148, 4.666, 9.086]], "Y": [[0.345, 6.353, 3.861], [0.124, 10.569, 4.479], [7.874, 9.008, 0.778], [7.091, 5.64, 0.145], [3.723, 10.647, 6.397], [7.224, 5.54, 6.697], [7.114, 1.076, 0.48], [10.196, 2.841, 10.146]], "Zr": [[9.107, 8.546, 6.039], [1.143, 3.086, 1.839], [2.978, 6.533, 6.558], [1.312, 2.707, 4.998], [10.979, 6.211, 10.95], [1.047, 9.069, 8.779], [8.911, 7.782, 9.104], [5.616, 7.934, 8.712], [6.917, 3.098, 3.401], [2.247, 4.243, 9.631], [7.799, 0.488, 5.142], [9.255, 11.039, 8.37], [4.311, 2.922, 6.058], [1.22, 1.27, 7.999], [3.979, 2.091, 0.172], [10.734, 5.417, 7.438], [5.999, 8.266, 5.532], [4.542, 5.464, 3.779], [4.093, 9.844, 0.594], [6.418, 2.028, 8.541]]}}, "run_times": ["melt and quench on the learned potential PET-MAD-S 1.6 (with VASP's single points, to correct its pressure), 6 runs (99 to 104 atoms): 5,641 to 8,816 s each on 4 vCPUs (AMD EPYC).", "r²SCAN+rVV10 relaxation in VASP, 6 runs (99 to 104 atoms): 458 to 2,129 s each on 16 vCPUs (AMD EPYC, Intel Xeon).", "r²SCAN response to a field in VASP, 4 runs (99 to 104 atoms): 1,281 to 2,971 s each on 16 vCPUs (AMD EPYC, Intel Xeon).", "r²SCAN+rVV10 force constants in VASP, 4 runs (99 to 104 atoms): 698 to 1,546 s each on 16 vCPUs (AMD EPYC, Intel Xeon).", "r²SCAN+rVV10 elastic constants in VASP, 6 runs (99 to 104 atoms): 788 to 2,043 s each on 16 vCPUs (AMD EPYC, Intel Xeon).", "HSE06 levels in VASP, 4 runs (99 to 104 atoms): 227 to 583 s each on 16 vCPUs (AMD EPYC, Intel Xeon).", "r²SCAN optical spectrum in VASP, 4 runs (99 to 104 atoms): 818 to 1,468 s each on 16 vCPUs (AMD EPYC, Intel Xeon)."]}